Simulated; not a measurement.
{"material": "amorphous Al₀.₉Mg₀.₁O₁.₄₅ on 4H-SiC", "family": "amorphous insulators on GaN and silicon carbide", "design": {"channel": "4H-SiC", "host": "Al", "guest": "Mg", "share": 0.1, "nitrogen": 0}, "what": "one cell of amorphous Al₀.₉Mg₀.₁O₁.₄₅", "formula": "Al46Mg5O74", "method": "Quenched from the melt with the learned potential PET-MAD, which also gave the vibrations, and relaxed with its cell in r²SCAN (our DFT code). The gap with vibrations is from one snapshot, so its difference from the gap at rest is noisy. A gap is at Γ. It passes over one filled level for every 20 anions, and up to as many empty ones that are spread over fewer than ten atoms. Our DFT code is version 0.2.0, and VASP is version 6.6.1, in our patched build r10. PET-MAD gives forces in two ways, as the gradient of its energy and by a quicker direct prediction, which needn't agree with it. This cell was quenched with the gradient, and the glasses in the method's own check against measurements with the direct forces. The optical permittivity is from r²SCAN in VASP.", "check_against_measurements": {"summary": "Barriers for holes were compared with 18 photoemission values from three groups, mostly of simple oxides on GaN. A change of insulator within one group's values was 0.63 eV off, against 1.03 eV for predicting no change, but among the metal oxides alone it was hardly better than predicting no change. Barriers for electrons failed the same check (1.6 eV off, no better than no change), and oxynitrides, the interface's own dipole and the other properties are unchecked.", "properties": {"barrier for holes": {"bar": "missed, with an error in a change of 0.63 eV, where 0.5 was allowed and predicting no change gives 1.03", "least_change_taken_as_resolved": "0.65 eV"}}, "failed": {"barrier for electrons": "an error in a change of 1.63 eV, against a bar of 0.50 and 1.60 for predicting no change"}}, "known_limit": "Against 12 measured cases on GaN and SiC, ten of this method's conduction edges were within about 0.8 eV, as often high as low. MgO's was about 3 eV too low, and that of an oxide of Al and Ti 1.5 eV too high. So a change in the barrier for electrons between insulators was no better than predicting none.", "caveats": ["By our own rule, a cell is partly crystallised if its cations' strongest Bragg peak is over half a perfect crystal's. Glassy ones have 0.15 to 0.4 of it, and some lie between.", "The hybrid's gaps of these glasses can miss those of real films by about 2 eV either way. Silica's is 9.9 eV against a measured 8.9 (Afanas'ev and Stesmans, 2000), and MgO's barriers on GaN are 2.3 eV for holes and 0.1 for electrons, against a measured 1.2 and 2.8 (Supardan and colleagues, 2019)."], "quench_ps": 14.4, "partly_crystallised": false, "density_g_cm3": 3.221, "optical_permittivity_zz": 2.826, "gap_ev": {"r2scan": 4.702, "hse06": 5.761, "dielectric_dependent_pbe0": 7.566, "dielectric_dependent_pbe0_with_vibrations": 7.161}, "cations": {"Al": {"anions_around": 4.674, "median_bond_angstrom": 1.819}, "Mg": {"anions_around": 4.8, "median_bond_angstrom": 2.032}}, "largest_force_left_ev_angstrom": 0.027, "structure_from_learned_potential": {"lattice_angstrom": [[10.963, 0.0, 0.0], [0.0, 10.963, 0.0], [0.0, 0.0, 10.963]], "sites_fractional": [["O", 0.3674, 0.4607, 0.0358], ["O", 0.7077, 0.8018, 0.4206], ["O", 0.0179, 0.4092, 0.4275], ["O", 0.5341, 0.2941, 0.9657], ["Al", 0.6472, 0.5558, 0.6873], ["O", 0.1976, 0.2281, 0.0245], ["Al", 0.3811, 0.6612, 0.7204], ["O", 0.897, 0.3279, 0.677], ["Al", 0.4398, 0.5468, 0.9198], ["O", 0.5411, 0.6434, 0.7701], ["O", 0.9797, 0.7665, 0.0213], ["O", 0.1739, 0.8143, 0.8373], ["Al", 0.5651, 0.0727, 0.4339], ["O", 0.7425, 0.1823, 0.834], ["Al", 0.1876, 0.3884, 0.4461], ["O", 0.5283, 0.1262, 0.8136], ["Al", 0.9476, 0.063, 0.01], ["Al", 0.2497, 0.5292, 0.1223], ["Al", 0.4934, 0.3005, 0.808], ["Al", 0.4505, 0.5352, 0.4575], ["Al", 0.2621, 0.3777, 0.7397], ["Mg", 0.1839, 0.1232, 0.5385], ["Al", 0.9348, 0.0167, 0.5486], ["Al", 0.971, 0.5743, 0.4346], ["O", 0.3397, 0.6377, 0.1959], ["Al", 0.2899, 0.7862, 0.1951], ["Al", 0.9941, 0.0978, 0.3007], ["O", 0.8666, 0.7991, 0.2329], ["Al", 0.8042, 0.9099, 0.3404], ["O", 0.8528, 0.3666, 0.2152], ["O", 0.3783, 0.8744, 0.3002], ["Al", 0.8407, 0.3166, 0.0626], ["O", 0.1544, 0.6048, 0.0153], ["O", 0.9491, 0.2197, 0.983], ["Mg", 0.5258, 0.6125, 0.1778], ["O", 0.0551, 0.2333, 0.238], ["Al", 0.1643, 0.6529, 0.8525], ["Al", 0.6042, 0.7876, 0.827], ["O", 0.3276, 0.8663, 0.0617], ["O", 0.7275, 0.6998, 0.6179], ["O", 0.3363, 0.6655, 0.8834], ["O", 0.9716, 0.159, 0.4726], ["Al", 0.8566, 0.6357, 0.2254], ["Al", 0.4811, 0.3633, 0.1023], ["O", 0.2571, 0.0768, 0.1707], ["O", 0.9551, 0.9108, 0.4244], ["O", 0.7574, 0.3343, 0.4675], ["O", 0.2491, 0.8213, 0.5073], ["O", 0.8318, 0.5939, 0.0731], ["O", 0.2154, 0.6055, 0.6941], ["O", 0.2521, 0.2559, 0.3849], ["Al", 0.2175, 0.0652, 0.0108], ["Al", 0.906, 0.3053, 0.5142], ["O", 0.5767, 0.5687, 0.9957], ["O", 0.1763, 0.3549, 0.6045], ["O", 0.6419, 0.902, 0.7275], ["O", 0.4026, 0.6475, 0.5644], ["O", 0.0101, 0.007, 0.1532], ["O", 0.3133, 0.0154, 0.8898], ["Al", 0.2989, 0.0159, 0.3103], ["O", 0.4766, 0.3674, 0.4548], ["Al", 0.6862, 0.6424, 0.4569], ["Al", 0.3781, 0.0899, 0.7664], ["Al", 0.861, 0.8269, 0.9248], ["O", 0.0559, 0.008, 0.6527], ["Al", 0.6147, 0.3279, 0.544], ["Mg", 0.0294, 0.4531, 0.7032], ["O", 0.5012, 0.8462, 0.9267], ["Al", 0.9914, 0.5899, 0.0109], ["O", 0.6124, 0.5159, 0.5371], ["O", 0.0003, 0.5996, 0.8395], ["O", 0.5928, 0.1659, 0.5632], ["O", 0.2783, 0.521, 0.4373], ["O", 0.7743, 0.4, 0.942], ["O", 0.54, 0.6514, 0.3688], ["O", 0.5236, 0.9051, 0.5069], ["Mg", 0.6996, 0.3539, 0.2964], ["O", 0.4107, 0.0951, 0.3914], ["Al", 0.0126, 0.4022, 0.2282], ["Al", 0.4247, 0.253, 0.3495], ["Al", 0.6814, 0.8603, 0.579], ["Al", 0.0047, 0.8462, 0.1582], ["O", 0.8098, 0.587, 0.3737], ["O", 0.9283, 0.8207, 0.7732], ["O", 0.5733, 0.0419, 0.0783], ["Al", 0.2323, 0.6545, 0.5289], ["Al", 0.0801, 0.3143, 0.9634], ["O", 0.7783, 0.9929, 0.5653], ["Al", 0.7303, 0.5627, 0.9487], ["O", 0.155, 0.0142, 0.3879], ["O", 0.0021, 0.4264, 0.0508], ["Al", 0.5009, 0.897, 0.0753], ["O", 0.3246, 0.041, 0.6246], ["O", 0.7759, 0.5411, 0.7801], ["O", 0.9994, 0.5702, 0.2553], ["Al", 0.2196, 0.2481, 0.1957], ["Al", 0.5422, 0.8277, 0.337], ["O", 0.3857, 0.2769, 0.1963], ["Al", 0.1123, 0.8467, 0.4118], ["O", 0.4043, 0.4539, 0.7876], ["O", 0.3861, 0.8258, 0.7255], ["Al", 0.0645, 0.9204, 0.7884], ["O", 0.5974, 0.2003, 0.3156], ["O", 0.181, 0.4149, 0.2112], ["Mg", 0.6709, 0.0791, 0.7055], ["O", 0.0865, 0.6868, 0.4552], ["Al", 0.3352, 0.846, 0.8893], ["O", 0.7367, 0.7308, 0.901], ["O", 0.1358, 0.3892, 0.8357], ["O", 0.6223, 0.3678, 0.7142], ["Al", 0.3734, 0.8942, 0.5819], ["O", 0.0779, 0.0176, 0.9233], ["O", 0.6307, 0.974, 0.3147], ["Al", 0.6751, 0.0982, 0.2071], ["Al", 0.884, 0.6608, 0.721], ["O", 0.346, 0.2449, 0.7585], ["O", 0.5631, 0.79, 0.1767], ["O", 0.7289, 0.1991, 0.0891], ["Al", 0.6311, 0.1535, 0.9587], ["O", 0.9431, 0.5745, 0.5981], ["O", 0.8288, 0.0635, 0.2829], ["O", 0.1375, 0.8134, 0.2456], ["O", 0.8269, 0.971, 0.9727], ["O", 0.5741, 0.4411, 0.2062], ["Al", 0.7775, 0.3335, 0.7911]]}, "structure_after_r2scan": {"lattice_angstrom": [[10.891, -0.03, -0.114], [-0.03, 11.031, -0.017], [-0.114, -0.017, 10.928]], "sites_fractional": [["O", 0.3666, 0.4613, 0.0371], ["O", 0.7082, 0.8021, 0.4212], ["O", 0.0174, 0.4086, 0.4276], ["O", 0.5324, 0.2914, 0.9681], ["Al", 0.6461, 0.5579, 0.6866], ["O", 0.1973, 0.2297, 0.0235], ["Al", 0.3796, 0.6637, 0.7201], ["O", 0.8978, 0.3287, 0.6787], ["Al", 0.4389, 0.545, 0.9206], ["O", 0.5403, 0.6432, 0.7698], ["O", 0.9792, 0.7677, 0.0197], ["O", 0.1742, 0.8148, 0.8395], ["Al", 0.5673, 0.0735, 0.4336], ["O", 0.7423, 0.1847, 0.8359], ["Al", 0.1881, 0.3876, 0.4463], ["O", 0.5286, 0.1244, 0.8147], ["Al", 0.945, 0.0647, 0.0068], ["Al", 0.2496, 0.5284, 0.124], ["Al", 0.4938, 0.2987, 0.8086], ["Al", 0.4497, 0.5352, 0.4573], ["Al", 0.2616, 0.3734, 0.7423], ["Mg", 0.1845, 0.1234, 0.5353], ["Al", 0.936, 0.0172, 0.5488], ["Al", 0.9705, 0.573, 0.4335], ["O", 0.3396, 0.6373, 0.199], ["Al", 0.2889, 0.7843, 0.1947], ["Al", 0.9965, 0.0984, 0.2984], ["O", 0.8665, 0.7996, 0.2317], ["Al", 0.8043, 0.9086, 0.3399], ["O", 0.8524, 0.368, 0.2141], ["O", 0.3784, 0.8743, 0.2999], ["Al", 0.8404, 0.3167, 0.0616], ["O", 0.1557, 0.6066, 0.0162], ["O", 0.9484, 0.2208, 0.982], ["Mg", 0.5265, 0.6126, 0.1789], ["O", 0.0539, 0.2343, 0.2368], ["Al", 0.1651, 0.6543, 0.8524], ["Al", 0.6029, 0.7879, 0.8267], ["O", 0.3302, 0.8621, 0.0621], ["O", 0.728, 0.7006, 0.6182], ["O", 0.3374, 0.6646, 0.8832], ["O", 0.9748, 0.1595, 0.4749], ["Al", 0.858, 0.637, 0.2239], ["Al", 0.4794, 0.3621, 0.1034], ["O", 0.2552, 0.0766, 0.1694], ["O", 0.9546, 0.9083, 0.4282], ["O", 0.7581, 0.334, 0.4684], ["O", 0.2496, 0.8215, 0.5055], ["O", 0.8345, 0.5941, 0.0712], ["O", 0.2137, 0.6107, 0.6924], ["O", 0.2516, 0.2552, 0.3861], ["Al", 0.2168, 0.0687, 0.0087], ["Al", 0.9081, 0.3046, 0.5157], ["O", 0.5772, 0.5686, 0.9971], ["O", 0.1762, 0.3566, 0.6049], ["O", 0.6433, 0.9011, 0.7283], ["O", 0.4029, 0.6471, 0.5648], ["O", 0.007, 0.0079, 0.1512], ["O", 0.3132, 0.0153, 0.8911], ["Al", 0.2979, 0.014, 0.3086], ["O", 0.4754, 0.3671, 0.4559], ["Al", 0.6871, 0.6427, 0.4565], ["Al", 0.3773, 0.0879, 0.767], ["Al", 0.8602, 0.8275, 0.9212], ["O", 0.0585, 0.0074, 0.6539], ["Al", 0.6157, 0.3276, 0.5446], ["Mg", 0.03, 0.4567, 0.703], ["O", 0.5032, 0.8465, 0.9281], ["Al", 0.9924, 0.5907, 0.0097], ["O", 0.6142, 0.516, 0.536], ["O", 0.0012, 0.6008, 0.8382], ["O", 0.5948, 0.1663, 0.5637], ["O", 0.2768, 0.5207, 0.4369], ["O", 0.7713, 0.4005, 0.942], ["O", 0.5386, 0.6522, 0.3703], ["O", 0.5242, 0.9036, 0.5071], ["Mg", 0.7006, 0.3547, 0.2965], ["O", 0.4109, 0.0945, 0.3907], ["Al", 0.0128, 0.4031, 0.2279], ["Al", 0.4237, 0.2518, 0.3509], ["Al", 0.6834, 0.8609, 0.5801], ["Al", 0.003, 0.8486, 0.1559], ["O", 0.8089, 0.5889, 0.3708], ["O", 0.9277, 0.8198, 0.7707], ["O", 0.5748, 0.0403, 0.0792], ["Al", 0.2321, 0.6551, 0.5266], ["Al", 0.0789, 0.3162, 0.9629], ["O", 0.7792, 0.994, 0.5672], ["Al", 0.7298, 0.5625, 0.9476], ["O", 0.1525, 0.0145, 0.3841], ["O", 0.0019, 0.4275, 0.0496], ["Al", 0.5025, 0.8956, 0.0775], ["O", 0.326, 0.04, 0.6229], ["O", 0.7761, 0.5411, 0.7795], ["O", 0.0001, 0.5694, 0.2563], ["Al", 0.2182, 0.2481, 0.1959], ["Al", 0.5422, 0.8279, 0.3389], ["O", 0.3846, 0.2767, 0.1972], ["Al", 0.1108, 0.8457, 0.4113], ["O", 0.404, 0.4501, 0.7898], ["O", 0.3861, 0.8266, 0.7262], ["Al", 0.0648, 0.9199, 0.7886], ["O", 0.598, 0.2002, 0.3152], ["O", 0.1817, 0.4146, 0.2122], ["Mg", 0.6722, 0.078, 0.7075], ["O", 0.0849, 0.6871, 0.4542], ["Al", 0.3359, 0.8465, 0.8905], ["O", 0.7365, 0.7294, 0.8999], ["O", 0.1358, 0.39, 0.8362], ["O", 0.6206, 0.3671, 0.714], ["Al", 0.3749, 0.8944, 0.5817], ["O", 0.0762, 0.0188, 0.9225], ["O", 0.6311, 0.9747, 0.3166], ["Al", 0.6764, 0.0983, 0.2087], ["Al", 0.8833, 0.6607, 0.7189], ["O", 0.3443, 0.2414, 0.76], ["O", 0.5652, 0.7894, 0.1792], ["O", 0.7309, 0.1978, 0.0904], ["Al", 0.6311, 0.1519, 0.9596], ["O", 0.9415, 0.5744, 0.5963], ["O", 0.8305, 0.0621, 0.285], ["O", 0.1366, 0.8138, 0.2447], ["O", 0.8248, 0.9711, 0.9661], ["O", 0.5727, 0.4418, 0.2085], ["Al", 0.7776, 0.3341, 0.7913]]}, "run_times": ["r²SCAN and HSE06 on the channel's crystal in our DFT code (8 atoms): 8 s on 16 vCPUs (Intel Xeon).", "melt and quench of the insulator on the channel with PET-MAD, 10 runs (300 atoms): 1,338 to 4,413 s each on 16 vCPUs (AMD EPYC).", "r²SCAN relaxation of the stack in our DFT code, 10 runs (396 atoms): 213 to 450 s each on 16 vCPUs (Intel Xeon).", "melt, quench and vibrations of the glass with PET-MAD, on its energy's gradient, 6 runs (125 atoms): 2,507 to 2,859 s each on 4 vCPUs (Intel Xeon).", "r²SCAN relaxation of the glass in our DFT code, 6 runs (125 atoms): 58 to 301 s each on 16 vCPUs (AMD EPYC, Intel Xeon).", "levels of the glass in our DFT code, once with HSE06 and twice with dielectric-dependent PBE0, 6 runs (125 atoms): 125 to 426 s each on 16 vCPUs (AMD EPYC, Intel Xeon)."]}